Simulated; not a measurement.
{"formula": "Cu3Ge", "space_group": "Pmmn", "property": "lattice thermal conductivity", "of": {"temperature_K": 600}, "method": {"name": "the phonons' Boltzmann equation with three-phonon, four-phonon and isotope scattering but none by electrons, and wave-like tunnelling between branches, on forces from r²SCAN", "program": "The DFT code, phono3py 4.13 and FourPhonon 1.3, with our own scripts for the force constants", "known_error": "In our tests near 300 K, some in PBEsol, crystals that were too anharmonic for this method or had imaginary modes came out at 0.3 to 4 times the measured value."}, "notes": ["In r²SCAN the crystal has no gap, or one of under 0.1 eV. Heat that electrons carry, which is most of a good metal's, is left out, and so is their scattering of phonons. In our test, InAs, InSb and black phosphorus, whose calculated gaps are under 0.1 eV, came within 13% of their measured conductivities. Cu, TiC and θ-TaN came within 15% of the lattice's part in published calculations that have that scattering, but W was 4 times as high. Al was about 2 to 3.5 times as high as published even without it.", "The supercells' electrons are smeared by 0.2 eV, which weakens any anomaly that comes from the Fermi surface.", "Wavevectors q are in the reciprocal axes of the conventional cell."], "caution": "Some of these results are doubtful; see the notes after them.", "structure": {"origin_choice": 2, "cell": {"a": 4.166, "b": 5.251, "c": 4.522}, "sites": [["Cu", "2a", 0.25, 0.25, 0.1644], ["Cu", "4e", 0.25, 0.0013, 0.6639], ["Ge", "2b", 0.25, 0.75, 0.1757]], "relaxed_in": "r²SCAN", "starting_structure": "a calculated one from the Materials Project"}, "values": {"conductivity_W_per_m_K": null}, "ground_state": {"method": "r²SCAN", "program": "dft", "energy_above_hull_meV_per_atom": 15, "magnetic_order": "none"}, "notes_on_the_results": {"notes": ["The conductivity isn't settled at 600 K, since in displacements as large as thermal motion's the cubic forces are 33.9% of the harmonic ones, and we trust this perturbation theory only up to 30%. The fitted force constants give no imaginary phonon.", "Its phonons' widths are on average 8.9% of their frequencies, where we trust this perturbation theory only up to 8%. The solution itself came to 1.52 W/(m K), as a mean over directions. That and the figures below may be far off, and count as no values. In our tests, crystals that were too anharmonic mostly came out at 0.4 to 0.9 times their measured conductivities, but CuI at 4 times. The force constants were fitted to the forces in 140 randomly displaced supercells, without the long-range forces of Born charges, which need a gap.", "By direction, the solution came to 1.92 W/(m K) along a, 1.32 along b and 1.33 along c.", "The heat capacity is 3.31 MJ/(m³ K). In displacements as large as classical thermal motion's, the cubic forces are 34% of the harmonic ones. The strongest bonds set that figure, which says little of a loosely held atom. Over all the modes, most of which carry little heat, the phonons' widths are on average 8.9% of their frequencies. Four-phonon collisions make 23% of the scattering of those that carry the heat.", "Half of the heat is carried by phonons below 69 cm⁻¹, and nine tenths below 166, in a spectrum that reaches 242. Half is carried by free paths of over 3.3 nm, in modes that hold 1.5% of the heat capacity. Half is carried by phonons that are faster than 2.1 km/s, and half by those that live longer than 1.5 ps. These medians follow whichever modes still carry the heat, so more scattering can raise them.", "By frequency, in steps of 20 cm⁻¹ from zero, the shares of the heat are 5, 20, 20, 15, 8, 5, 6, 9 and 7%, with 5% above 180. By branch, counted from the lowest at each wavevector, the first 6 carry 17, 20, 29, 2, 2 and 1%, and the other 18 together 29%.", "These are the 8 modes with the largest shares of the heat on this mesh of 1,287 wavevectors, each with its number of equivalent wavevectors, its frequency, speed and lifetime, and their joint share: branch 3 at q = (1/13, 0, 0), ×2, 31 cm⁻¹, 5.0 km/s, 15 ps, 3.6%; branch 3 at q = (1/13, 1/9, 1/11), ×8, 55 cm⁻¹, 4.5 km/s, 4.1 ps, 2.7%; branch 3 at q = (1/13, 0, 1/11), ×4, 44 cm⁻¹, 4.8 km/s, 6.6 ps, 2.6%; branch 3 at q = (1/13, 1/9, 0), ×4, 45 cm⁻¹, 4.7 km/s, 6.3 ps, 2.6%; branch 3 at q = (0, 0, 1/11), ×2, 32 cm⁻¹, 4.7 km/s, 10 ps, 2.4%; branch 3 at q = (0, 1/9, 1/11), ×4, 46 cm⁻¹, 4.6 km/s, 5.2 ps, 2.0%; branch 3 at q = (0, 1/9, 0), ×2, 33 cm⁻¹, 4.6 km/s, 8.3 ps, 2.0%; branch 2 at q = (1/13, 0, 0), ×2, 16 cm⁻¹, 2.6 km/s, 18 ps, 1.1%. The modes nearest Γ also stand for the longer waves that the mesh misses, so their shares, and those of the lowest frequencies, depend on the mesh. The four-phonon rates are sampled at random, so the lifetime and share of a mode that is scattered mostly that way can be far off.", "It would be 28% higher without four-phonon scattering, the same with one isotope of each element, and the same by relaxation times, which treat every collision as resisting the flow. Tunnelling between modes gives 25% of it, or 0.39 W/(m K), which is left out of the shares of the heat above. Tunnelling isn't calculated again for any figure in grains, with one isotope or without four-phonon scattering. Our own correction for the longest sound waves, which phono3py's mesh samples poorly, gives 8% of the conductivity. In grains of 100 nm, whose walls scatter every phonon, it is 1.40 W/(m K), or 92% as much.", "At 600 K its phonons are strongly damped. Heat then also shifts their frequencies, which is left out, and can change the value by a third or more.", "A separate calculation of its harmonic spectrum, by frozen waves, found no imaginary mode at its own wavevectors."]}, "run_times": {"this_property": ["Drawing of randomly displaced supercells: 1 s on 4 vCPUs (Intel Xeon).", "r²SCAN single point, 144 runs: from 15 s (24 atoms, 48 k-points) to 2.0 min (40 atoms, 112 k-points) on 16 vCPUs, summing to 96 min.", "phono3py and FourPhonon, phonon Boltzmann transport with three-phonon scattering and randomly sampled four-phonon processes, after a fit of force constants to given forces (8 atoms, 1,287 three-phonon q-points): 3.5 min on 16 vCPUs (AMD EPYC).", "Together these used 26 vCPU-hours."]}}